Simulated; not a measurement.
{"formula": "PbTi4S8", "space_group": "R-3m", "property": "orbital make-up of the electronic states", "method": {"name": "r²SCAN, with Löwdin's projections of the states", "program": "our DFT code", "known_error": "In our tests on 61 crystals, our DFT code and VASP agreed within 0.05 eV on a centre and 1 point on a share nine times in ten, but another choice of orbitals often changes a share by 10 to 60% of itself, and typically moves a centre by 0.1 eV, or by 0.3 for an early metal's d and 0.7 for a metal's p."}, "notes": ["Our DFT code projects the states on free atoms' orbitals, made orthogonal by Löwdin's method, and our own script averages over energy, so counts and shares are approximate.", "A shell's centre is the mean energy of the middle 80% of its filled states, over all its element's atoms, and its marks are the means around their 10% and 90% points. Its count includes its share of the bonds, so a formally empty shell has one too.", "Energies are from the Fermi level, and states are counted down to −17 eV. A shell may have gaps between its marks, so its centre is a mean and needn't be a level. Weight in a distant band can pull a mark far out, and the centre too.", "Densities of states are of both spins, and are converged to about 5%, except beside narrow peaks and in dips. Those at the Fermi level are averaged over about 0.1 eV, so beside a steep edge they take in its tail.", "The rest of the states lies in shells that aren't named, such as most elements' outer s, or in no orbital, as between the atoms. Most metals' empty p shells aren't projected on, so their neighbours' counts and shares take in part of that weight.", "These states are calculated without spin–orbit coupling, which would split Pb 6p.", "The remaining notes are on the crystal's structure and ground state.", "Without a U, r²SCAN can turn an insulating sulfide or selenide with moments into a metal, as r²SCAN did GaV₄S₈ in our tests, though most such metals had no gap in HSE06 either.", "r²SCAN can give a metal moments that are too large, or that the real one lacks, and can choose the wrong order."], "caution": "The crystal's structure or ground state is in some doubt; see the notes after the results.", "structure": {"cell": {"a": 6.88, "c": 21.235}, "sites": [["Pb", "3a", 0, 0, 0], ["Ti", "3b", 0, 0, 0.5], ["Ti", "9d", 0.5, 0, 0.5], ["S", "6c", 0, 0, 0.2328], ["S", "18h", 0.1657, 0.8343, 0.5675]], "relaxed_in": "r²SCAN", "starting_structure": "a calculated one from the Alexandria database"}, "values": {"filled_shells": {"Pb 6s": {"electrons_per_atom": 1.9, "centre_eV": -8.28, "lower_mark_eV": -11.0, "upper_mark_eV": -3.0}, "Pb 6p": {"electrons_per_atom": 1.3, "centre_eV": null, "lower_mark_eV": null, "upper_mark_eV": -3.1}, "Ti 3d": {"electrons_per_atom": 2.7, "centre_eV": -3.53, "lower_mark_eV": null, "upper_mark_eV": -0.5}, "S 3p": {"electrons_per_atom": 4.6, "centre_eV": -3.76, "lower_mark_eV": -5.5, "upper_mark_eV": -2.1}}, "states_at_the_fermi_level_per_eV_per_atom": 0.48, "mean_states_per_eV_per_atom_in_ranges_from_the_fermi_level": {"−1.5 to 0 eV": 0.14, "−0.3 to 0 eV": 0.36, "0 to 0.3 eV": 0.73, "0 to 1.5 eV": 1.0}, "shares_at_the_fermi_level_percent": {"Ti 3d": 81, "S 3p": 13, "Pb 6p": 2, "the rest": 4}, "states_at_the_fermi_level_per_eV_per_atom_of_its_element": {"Pb 6s": 0.013, "Pb 6p": 0.13, "Ti 3d": 1.26, "S 3p": 0.099}}, "ground_state": {"method": "r²SCAN", "program": "our DFT code", "energy_above_hull_meV_per_atom": 9, "magnetic_order": "ferromagnetic", "kind_of_order_is_decided_in_this_method": false}, "notes_on_the_results": {"notes": ["Part of Pb 6p lies far down, among the s bands, which pull its lower mark down to −13.8 eV, and can pull its centre too, which comes out at −6.37 eV, so neither is given as a value.", "Part of Ti 3d lies far down, among the s bands, which pull its lower mark down to −8.3 eV, so that isn't given as a value.", "Within 1.5 eV of the Fermi level the density of states, per eV and atom and averaged over about 0.1 eV, is highest (1.53) at +1.40 eV. Unaveraged, it is under 0.002, as in a gap or a very light band, from about −0.88 to −0.58 eV.", "The remaining notes are on the crystal's structure and ground state.", "The crystal lies 9 meV per atom above another structure of this formula, one built by analogy with a form of FeTi₄S₈, in space group C2/m.", "The magnetic order is undecided, since the lowest states are too close to rank with confidence."]}, "run_times": {"this_property": ["Our DFT code, r²SCAN single point with density of states (13 atoms, 6×6×6 k-mesh, 12×12×12 k-mesh for the density of states, spin-polarised): 2.2 min on 16 vCPUs (Intel Xeon)."]}}